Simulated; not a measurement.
{"series": "the reactions of one O vacancy (at O201, a vacancy of O) in a stack of Al₂SiO₅ on GaN(0001), by the reagent", "what_changes": "the reagent", "about": "These values are gathered from the members' own records, and the series may have further members that aren't given here. A pair of members is compared in the methods that have both. The methods disagree on it if two put it in opposite orders, each by more than any stated margin, and it's otherwise too close to tell if one is within that margin. Signs are counted likewise. A percentage is null where the mean size is within the margin. Agreement between methods doesn't show that they're right.", "quantities": [{"quantity": "the barrier from the start, in eV", "methods_and_checks": [{"for": ["H that leaves"], "about": "Plane-wave PAW DFT, with waves that fade out about a cutoff of 510 eV and end at 561, the one k-point (¼, ¼, ¼) and 0.01 eV of Gaussian smearing. A learned potential proposed each route, and r²SCAN and HSE06 each relaxed its ends and its elastic band, unless a member's note says otherwise. The other hybrids are single points on HSE06's path, and the other functionals on r²SCAN's. Each member has its own lowest route, so the partner atoms can differ, as well as what the series changes. A route has a start and an end. Each is this route's own local minimum, with the reactants or the products side by side, and their lowest form can lie well under it. Against 10 measured activation energies of H₂'s reaction with dangling bonds and of the H's loss, with zero-point terms, HSE06 was 0.35 eV off on average (16% of their size). That missed our marks, but beat predicting no change between like cases. The others' mean misses were: HISS 0.36 eV (17%), r²SCAN 0.39 eV (18%). At the Si and Ge of a channel, its barriers counted from H₂ in the gas were on average 0.33 eV too low (21%), and its energies to free an H atom 0.48 eV too high (18%). Some of the measured barriers count from H₂ dissolved in the oxide, which could move that first error by 0.1 eV (6%) either way. Those are all in Si, SiGe, SiC or SiO₂, and no other material's, passivant's or step's energy was checked."}, {"for": ["H₂"], "about": "Plane-wave PAW DFT, with waves that fade out about a cutoff of 510 eV and end at 561, the one k-point (¼, ¼, ¼) and 0.01 eV of Gaussian smearing. A learned potential proposed each route, and r²SCAN and HSE06 each relaxed its ends and its elastic band, unless a member's note says otherwise. The other hybrids are single points on HSE06's path, and the other functionals on r²SCAN's. Each member has its own lowest route, so the partner atoms can differ, as well as what the series changes. A route has a start and an end. Each is this route's own local minimum, with the reactants or the products side by side, and their lowest form can lie well under it. A site alone was relaxed once from the clean stack's structure, with no search for lower forms. Against 10 measured activation energies of H₂'s reaction with dangling bonds and of the H's loss, with zero-point terms, HSE06 was 0.35 eV off on average (16% of their size). That missed our marks, but beat predicting no change between like cases. The others' mean misses were: HISS 0.36 eV (17%), r²SCAN 0.39 eV (18%). At the Si and Ge of a channel, its barriers counted from H₂ in the gas were on average 0.33 eV too low (21%), and its energies to free an H atom 0.48 eV too high (18%). Some of the measured barriers count from H₂ dissolved in the oxide, which could move that first error by 0.1 eV (6%) either way. Those are all in Si, SiGe, SiC or SiO₂, and no other material's, passivant's or step's energy was checked."}], "members": [{"member": "H that leaves", "note": "The step is H in the O vacancy → the vacancy + H on a nearby anion, in a cell of charge +1. In r²SCAN another route's end, with the products placed otherwise, lies 1.62 eV under this one's, so the barrier from there is that much higher.", "HSE06": 1.98, "HISS": 2.23, "r²SCAN": 1.99}, {"member": "H₂", "note": "The step is the O vacancy + H₂ → 2 H on its cations. In HSE06 and r²SCAN an atom over 5 Å away moves by over 0.4 Å between the ends, so the energies may include a change in the stack itself.", "HSE06": 0.79, "HISS": 0.82, "r²SCAN": 0.81, "r²SCAN+rVV10": 0.84, "RPBE": 0.93}], "agreement": {"margin": 0.05, "all methods": {"on_each_member's_sign": {"agree": 2, "disagree": 0}, "on_each_pair's_order": {"agree": 1, "disagree": 0}}, "HISS against HSE06": {"on_each_member's_sign": {"agree": 2, "disagree": 0}, "on_each_pair's_order": {"agree": 1, "disagree": 0}, "mean_difference": 0.14, "mean_absolute_difference_as_percent_of_the_mean_size": 10.1, "mean_absolute_difference_in_changes_between_members_as_percent_of_their_mean_size": 18.5}, "r²SCAN against HSE06": {"on_each_member's_sign": {"agree": 2, "disagree": 0}, "on_each_pair's_order": {"agree": 1, "disagree": 0}, "mean_difference": 0.015, "mean_absolute_difference_as_percent_of_the_mean_size": 1.1, "mean_absolute_difference_in_changes_between_members_as_percent_of_their_mean_size": 0.8}}}, {"quantity": "the reverse barrier, in eV", "methods_and_checks": [{"for": ["H that leaves"], "about": "Plane-wave PAW DFT, with waves that fade out about a cutoff of 510 eV and end at 561, the one k-point (¼, ¼, ¼) and 0.01 eV of Gaussian smearing. A learned potential proposed each route, and r²SCAN and HSE06 each relaxed its ends and its elastic band, unless a member's note says otherwise. The other hybrids are single points on HSE06's path, and the other functionals on r²SCAN's. Each member has its own lowest route, so the partner atoms can differ, as well as what the series changes. A route has a start and an end. Each is this route's own local minimum, with the reactants or the products side by side, and their lowest form can lie well under it. Against 10 measured activation energies of H₂'s reaction with dangling bonds and of the H's loss, with zero-point terms, HSE06 was 0.35 eV off on average (16% of their size). That missed our marks, but beat predicting no change between like cases. The others' mean misses were: HISS 0.36 eV (17%), r²SCAN 0.39 eV (18%). At the Si and Ge of a channel, its barriers counted from H₂ in the gas were on average 0.33 eV too low (21%), and its energies to free an H atom 0.48 eV too high (18%). Some of the measured barriers count from H₂ dissolved in the oxide, which could move that first error by 0.1 eV (6%) either way. Those are all in Si, SiGe, SiC or SiO₂, and no other material's, passivant's or step's energy was checked."}, {"for": ["H₂"], "about": "Plane-wave PAW DFT, with waves that fade out about a cutoff of 510 eV and end at 561, the one k-point (¼, ¼, ¼) and 0.01 eV of Gaussian smearing. A learned potential proposed each route, and r²SCAN and HSE06 each relaxed its ends and its elastic band, unless a member's note says otherwise. The other hybrids are single points on HSE06's path, and the other functionals on r²SCAN's. Each member has its own lowest route, so the partner atoms can differ, as well as what the series changes. A route has a start and an end. Each is this route's own local minimum, with the reactants or the products side by side, and their lowest form can lie well under it. A site alone was relaxed once from the clean stack's structure, with no search for lower forms. Against 10 measured activation energies of H₂'s reaction with dangling bonds and of the H's loss, with zero-point terms, HSE06 was 0.35 eV off on average (16% of their size). That missed our marks, but beat predicting no change between like cases. The others' mean misses were: HISS 0.36 eV (17%), r²SCAN 0.39 eV (18%). At the Si and Ge of a channel, its barriers counted from H₂ in the gas were on average 0.33 eV too low (21%), and its energies to free an H atom 0.48 eV too high (18%). Some of the measured barriers count from H₂ dissolved in the oxide, which could move that first error by 0.1 eV (6%) either way. Those are all in Si, SiGe, SiC or SiO₂, and no other material's, passivant's or step's energy was checked."}], "members": [{"member": "H that leaves", "note": "The step is H in the O vacancy → the vacancy + H on a nearby anion, in a cell of charge +1. In r²SCAN another route's end, with the products placed otherwise, lies 1.62 eV under this one's, so the barrier from there is that much higher.", "HSE06": 0.91, "HISS": 1.0, "r²SCAN": 0.82}, {"member": "H₂", "note": "The step is the O vacancy + H₂ → 2 H on its cations. In HSE06 and r²SCAN an atom over 5 Å away moves by over 0.4 Å between the ends, so the energies may include a change in the stack itself.", "HSE06": 1.34, "HISS": 1.49, "r²SCAN": 1.35, "r²SCAN+rVV10": 1.34, "RPBE": 1.3}], "agreement": {"margin": 0.05, "all methods": {"on_each_member's_sign": {"agree": 2, "disagree": 0}, "on_each_pair's_order": {"agree": 1, "disagree": 0}}, "HISS against HSE06": {"on_each_member's_sign": {"agree": 2, "disagree": 0}, "on_each_pair's_order": {"agree": 1, "disagree": 0}, "mean_difference": 0.12, "mean_absolute_difference_as_percent_of_the_mean_size": 10.7, "mean_absolute_difference_in_changes_between_members_as_percent_of_their_mean_size": 14.0}, "r²SCAN against HSE06": {"on_each_member's_sign": {"agree": 2, "disagree": 0}, "on_each_pair's_order": {"agree": 1, "disagree": 0}, "mean_difference": -0.04, "mean_absolute_difference_as_percent_of_the_mean_size": 4.4, "mean_absolute_difference_in_changes_between_members_as_percent_of_their_mean_size": 23.3}}}, {"quantity": "the reaction energy, in eV", "methods_and_checks": [{"for": ["H that leaves"], "about": "Plane-wave PAW DFT, with waves that fade out about a cutoff of 510 eV and end at 561, the one k-point (¼, ¼, ¼) and 0.01 eV of Gaussian smearing. A learned potential proposed each route, and r²SCAN and HSE06 each relaxed its ends and its elastic band, unless a member's note says otherwise. The other hybrids are single points on HSE06's path, and the other functionals on r²SCAN's. Each member has its own lowest route, so the partner atoms can differ, as well as what the series changes. A route has a start and an end. Each is this route's own local minimum, with the reactants or the products side by side, and their lowest form can lie well under it. Against 10 measured activation energies of H₂'s reaction with dangling bonds and of the H's loss, with zero-point terms, HSE06 was 0.35 eV off on average (16% of their size). That missed our marks, but beat predicting no change between like cases. The others' mean misses were: HISS 0.36 eV (17%), r²SCAN 0.39 eV (18%). At the Si and Ge of a channel, its barriers counted from H₂ in the gas were on average 0.33 eV too low (21%), and its energies to free an H atom 0.48 eV too high (18%). Some of the measured barriers count from H₂ dissolved in the oxide, which could move that first error by 0.1 eV (6%) either way. Those are all in Si, SiGe, SiC or SiO₂, and no other material's, passivant's or step's energy was checked."}, {"for": ["H₂"], "about": "Plane-wave PAW DFT, with waves that fade out about a cutoff of 510 eV and end at 561, the one k-point (¼, ¼, ¼) and 0.01 eV of Gaussian smearing. A learned potential proposed each route, and r²SCAN and HSE06 each relaxed its ends and its elastic band, unless a member's note says otherwise. The other hybrids are single points on HSE06's path, and the other functionals on r²SCAN's. Each member has its own lowest route, so the partner atoms can differ, as well as what the series changes. A route has a start and an end. Each is this route's own local minimum, with the reactants or the products side by side, and their lowest form can lie well under it. A site alone was relaxed once from the clean stack's structure, with no search for lower forms. Against 10 measured activation energies of H₂'s reaction with dangling bonds and of the H's loss, with zero-point terms, HSE06 was 0.35 eV off on average (16% of their size). That missed our marks, but beat predicting no change between like cases. The others' mean misses were: HISS 0.36 eV (17%), r²SCAN 0.39 eV (18%). At the Si and Ge of a channel, its barriers counted from H₂ in the gas were on average 0.33 eV too low (21%), and its energies to free an H atom 0.48 eV too high (18%). Some of the measured barriers count from H₂ dissolved in the oxide, which could move that first error by 0.1 eV (6%) either way. Those are all in Si, SiGe, SiC or SiO₂, and no other material's, passivant's or step's energy was checked."}], "members": [{"member": "H that leaves", "note": "The step is H in the O vacancy → the vacancy + H on a nearby anion, in a cell of charge +1. In r²SCAN another route's end, with the products placed otherwise, lies 1.62 eV under this one's, so the barrier from there is that much higher.", "HSE06": 1.06, "HISS": 1.23, "r²SCAN": 1.17}, {"member": "H₂", "note": "The step is the O vacancy + H₂ → 2 H on its cations. In HSE06 and r²SCAN an atom over 5 Å away moves by over 0.4 Å between the ends, so the energies may include a change in the stack itself.", "HSE06": -0.55, "HISS": -0.67, "r²SCAN": -0.55, "r²SCAN+rVV10": -0.51, "RPBE": -0.37}], "agreement": {"margin": 0.05, "all methods": {"on_each_member's_sign": {"agree": 2, "disagree": 0}, "on_each_pair's_order": {"agree": 1, "disagree": 0}}, "HISS against HSE06": {"on_each_member's_sign": {"agree": 2, "disagree": 0}, "on_each_pair's_order": {"agree": 1, "disagree": 0}, "mean_difference": 0.025, "mean_absolute_difference_as_percent_of_the_mean_size": 18.0, "mean_absolute_difference_in_changes_between_members_as_percent_of_their_mean_size": 18.0}, "r²SCAN against HSE06": {"on_each_member's_sign": {"agree": 2, "disagree": 0}, "on_each_pair's_order": {"agree": 1, "disagree": 0}, "mean_difference": 0.055, "mean_absolute_difference_as_percent_of_the_mean_size": 6.8, "mean_absolute_difference_in_changes_between_members_as_percent_of_their_mean_size": 6.8}}}]}